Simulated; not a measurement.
{"material": "Pmmn CuTe(001) on P4₁2₁2 Ti₅Si₄(100)", "family": "joints between two conductors", "design": {"substrate": "Ti5Si4", "film": "CuTe", "fit": 1}, "method": "One abrupt interface between two stoichiometric slabs in vacuum, at 0 K, with the film strained to the substrate. Indices are on the axes of each space group's standard setting. Each crystal was relaxed beforehand in r²SCAN+rVV10 in VASP. The learned potential PET-MAD ranked its faces and endings, and with D3 chose the arrangement, and but for magnetic metals and some other magnets set the film's thinning and inner displacements and each slab's far face, which DFT holds as they are. r²SCAN+rVV10 in our DFT code (PAW, 480 eV, dipole correction) relaxed up to 6 Å on each side of the interface, and the same atoms of each slab alone, for up to three pairs of endings. The values are those of the pair with the highest work of separation less the cost of its two cuts, which is the potential's less what the bare slabs gain in DFT.", "check_against_measurements": {"summary": "The works were compared with published values for 30 pairs. The 6 pairs of solid elements, whose values rest on estimated surface energies, were 0.27 J/m² off (root mean square), but the 24 of a metal on a carbide, nitride or boride, mostly measured as liquid drops and then raised by 28% (the median by which the solid metals' calculated surface energies exceed their liquids' measured surface tensions), were 1.3 J/m² too high on average, and their differences hardly beat predicting none (1.15 against 1.26 J/m²). The work functions of 41 faces, nearly all of elements, were 0.31 eV off, and 0.11 eV too low on average. Works between other compounds, and the distance, are unchecked. About a fifth of the library was added after this comparison: most of its magnets, ordered alloys and semimetals, every crystal of over 24 atoms, and those with Pr, Nd or a noble gas.", "properties": {"work of separation": {"bar": "missed, with an error in a change of 1.18 J/m², against a bar of 0.45 and 1.44 for predicting no change", "least_change_taken_as_resolved": "1.45 J/m²"}, "contact potential": {"bar": "missed, with an error in a change of 0.41 eV, against a bar of 0.30 and 0.82 for predicting no change", "least_change_taken_as_resolved": "0.45 eV"}}}, "warnings": ["Only those faces of Ti₅Si₄ that have small cells were tried, so it may have one of lower energy.", "Nothing tests how far the two crystals would react in time, or whether this interface could be grown. Other faces, endings or oxygen contents can give very different values."], "caution": "Some of these results are doubtful; see the notes after them.", "substrate": {"formula": "Ti5Si4", "space_group": "P4_12_12", "lattice_lengths_A": [6.679, 6.679, 12.144], "face": "(100)", "cells_in_the_ending": 1, "outer_planes_before_relaxing": "Ti₂Si, Ti₂Si at 0.4 Å, Ti₃Si at 1.3 Å, Si₂ at 1.7 Å", "on_the_relaxed_bare_face": "each element's outermost atom lies at a depth of 0.0 Å for Si and 0.3 Å for Ti", "bare_work_function_eV": 3.88}, "film": {"formula": "CuTe", "space_group": "Pmmn", "lattice_lengths_A": [3.195, 3.984, 7.101], "face": "(001)", "cells_in_the_ending": 1, "outer_planes_before_relaxing": "Te, Cu at 1.7 Å, Cu at 2.2 Å", "on_the_relaxed_bare_face": "each element's outermost atom lies at a depth of 0.0 Å for Te and 1.6 Å for Cu", "note": "The lattice lengths are the unstrained crystal's, and the bare levels the strained film's.", "bare_work_function_eV": 4.94}, "fit": "6 cells of CuTe(001) on 1 of Ti₅Si₄(100), with [100] along [010], in 81.1 Å² and 120 atoms; the film is strained by +4.5% and +1.6% in the plane and −3.7% along its normal", "values": {"work_of_separation_J_per_m2": 2.08, "shortest_distance_across_A": 2.35, "contact_potential_eV": 1.06}, "standard_errors": {}, "definitions": {"work_of_separation_J_per_m2": "The energy to part the interface into two relaxed slabs, with the film still strained.", "shortest_distance_across_A": "The shortest distance between an atom of the substrate and one of the film.", "contact_potential_eV": "The film's work function less the substrate's, on the bare faces that join."}, "search": ["the learned potential PET-MAD, with D3's dispersion, relaxed 30 placings of 3 pairs of endings, and has a work of separation of 2.15 J/m² for this one", "Ti₅Si₄ ends, before relaxing and in one cell of its face, in Ti₂Si, Ti₂Si at 0.4 Å, Ti₃Si at 1.3 Å, Si₂ at 1.7 Å", "CuTe ends, before relaxing and in one cell of its face, in Te, Cu at 1.7 Å, Cu at 2.2 Å"], "other_endings": ["in the same DFT with Ti₅Si₄ ending in Si, Ti₂ at 0.3 Å, Ti₃Si at 1.3 Å, Si₂ at 1.7 Å (the cut goes through a plane of Ti₄Si, and leaves it partly filled, with Ti₂), which ranks 0.39 J/m² behind: contact potential +0.67 eV and work of separation 1.55 J/m², with a bare work function of 4.27 eV for Ti₅Si₄ and Cu–Si nearest across (its joined cell's furthest atom, of Te, moved 2.28 Å; less sure, for a rearranged joined cell, the start of a reaction or of mixing and a slab that may have changed form)", "in the same DFT with Ti₅Si₄ ending in Ti₃Si, Si₂ at 0.4 Å, TiSi₂ at 1.1 Å, Ti₂Si at 1.4 Å, which ranks 0.64 J/m² behind: contact potential +1.15 eV and work of separation 1.44 J/m², with a bare work function of 3.79 eV for Ti₅Si₄ and Te–Si nearest across (its joined cell's furthest atom, of Te, moved 1.60 Å; less sure, for a rearranged joined cell, the start of a reaction or of mixing and a slab that may have changed form)"], "bonding": "shortest distance across 2.35 Å (Cu–Si, the film's atom first); contacts within 1.17 times their covalent radii and 0.7 Å of both atoms' shortest: Cu–Si 1.2 per nm² at 2.35 Å, Te–Si 1.2 per nm² at 2.53 Å, Te–Ti 16.0 per nm² at 2.63–3.17 Å, Cu–Ti 3.7 per nm² at 2.73–2.86 Å", "structure": {"cell_A": [[6.679, 0.0, 0.0], [0.0, 12.144, 0.0], [0.0, 0.0, 38.4]], "symbols": "Si Ti Ti Ti Si Si Si Si Ti Ti Ti Si Si Ti Ti Ti Ti Si Si Ti Ti Ti Si Si Si Si Ti Ti Ti Si Si Ti Ti Ti Ti Si Si Ti Ti Ti Si Si Si Si Ti Ti Ti Si Si Ti Ti Ti Ti Si Si Ti Ti Ti Si Si Si Si Ti Ti Ti Si Si Ti Ti Ti Ti Si Te Cu Cu Te Te Cu Cu Te Te Cu Cu Te Te Cu Cu Te Te Cu Cu Te Te Cu Cu Te Te Cu Cu Te Te Cu Cu Te Te Cu Cu Te Te Cu Cu Te Te Cu Cu Te Te Cu Cu Te", "substrate_atoms": 72, "positions_from_the_learned_potential_A": [[1.2, 0.91, 6.9], [0.16, 7.5, 6.9], [3.15, 6.33, 7.34], [5.51, 0.01, 7.09], [2.87, 11.45, 7.2], [0.71, 5.1, 7.36], [4.47, 3.96, 7.85], [6.53, 9.89, 7.8], [2.23, 9.03, 8.03], [0.02, 2.58, 8.38], [3.34, 1.64, 8.14], [4.8, 8.11, 8.23], [1.28, 6.84, 8.99], [4.35, 10.58, 9.09], [1.0, 11.73, 9.29], [5.62, 5.69, 9.36], [2.37, 4.5, 9.23], [5.29, 0.76, 9.51], [1.98, 2.08, 10.16], [3.32, 7.62, 10.19], [0.04, 8.73, 10.27], [4.5, 3.04, 10.39], [0.33, 3.8, 10.61], [2.43, 10.03, 10.57], [5.72, 11.18, 11.16], [3.63, 5.3, 11.24], [1.14, 6.08, 11.45], [3.36, 0.38, 11.52], [6.64, 1.46, 11.56], [5.29, 7.03, 11.63], [2.01, 8.34, 12.25], [5.68, 4.59, 12.52], [2.31, 3.43, 12.53], [4.37, 9.5, 12.57], [1.0, 10.66, 12.58], [4.67, 2.27, 12.85], [1.37, 0.94, 13.5], [0.03, 7.55, 13.55], [3.32, 6.46, 13.58], [5.54, 0.0, 13.7], [3.04, 11.38, 13.88], [0.95, 5.13, 13.93], [4.26, 3.97, 14.51], [6.38, 9.88, 14.53], [2.19, 9.11, 14.74], [6.64, 2.66, 14.87], [3.36, 1.55, 14.9], [4.72, 8.17, 14.94], [1.34, 6.83, 15.57], [4.36, 10.59, 15.87], [1.05, 11.76, 15.83], [5.63, 5.66, 15.87], [2.32, 4.5, 15.92], [5.36, 0.76, 16.17], [1.93, 2.08, 16.83], [3.3, 7.66, 16.88], [0.03, 8.72, 16.87], [4.47, 3.05, 17.01], [0.24, 3.83, 17.29], [2.38, 10.09, 17.27], [5.9, 11.14, 17.83], [3.63, 5.35, 17.89], [1.08, 6.12, 18.03], [3.47, 0.3, 17.98], [6.62, 1.45, 18.23], [5.37, 7.0, 18.22], [1.87, 8.41, 18.84], [5.54, 4.57, 19.35], [2.29, 3.44, 19.04], [4.36, 9.41, 19.01], [1.17, 10.89, 19.45], [4.49, 2.1, 19.36], [1.98, 0.46, 31.5], [1.99, 10.58, 29.86], [0.32, 0.47, 29.42], [0.31, 10.59, 27.79], [2.17, 0.29, 24.51], [2.09, 10.35, 23.06], [0.17, 0.0, 22.75], [6.6, 9.8, 21.53], [1.98, 8.56, 31.5], [1.99, 6.53, 29.86], [0.32, 8.56, 29.42], [0.31, 6.54, 27.79], [1.46, 8.36, 24.67], [1.76, 6.54, 22.92], [2.43, 8.85, 21.06], [1.18, 5.46, 20.63], [1.98, 4.51, 31.5], [1.99, 2.49, 29.86], [0.32, 4.52, 29.42], [0.31, 2.49, 27.79], [2.15, 4.4, 24.47], [1.87, 2.33, 22.96], [0.02, 4.65, 22.72], [0.86, 1.46, 20.65], [5.32, 0.46, 31.5], [5.32, 10.58, 29.86], [3.66, 0.47, 29.42], [3.65, 10.59, 27.79], [5.49, 0.46, 24.92], [4.74, 10.6, 23.42], [4.09, 0.82, 22.75], [3.58, 11.4, 20.7], [5.32, 8.56, 31.5], [5.32, 6.53, 29.86], [3.66, 8.56, 29.42], [3.65, 6.54, 27.79], [5.06, 8.75, 25.17], [6.1, 6.9, 23.77], [3.62, 8.26, 23.2], [4.47, 7.09, 21.05], [5.32, 4.51, 31.5], [5.32, 2.49, 29.86], [3.66, 4.52, 29.42], [3.65, 2.49, 27.79], [5.49, 4.48, 24.94], [5.99, 2.4, 23.36], [4.04, 5.69, 23.25], [4.11, 3.26, 21.58]], "relaxed_positions_A": [[1.2, 0.91, 6.9], [0.16, 7.5, 6.9], [3.15, 6.33, 7.34], [5.51, 0.01, 7.09], [2.87, 11.45, 7.2], [0.71, 5.1, 7.36], [4.47, 3.96, 7.85], [6.53, 9.89, 7.8], [2.23, 9.03, 8.03], [0.02, 2.58, 8.38], [3.34, 1.64, 8.14], [4.8, 8.11, 8.23], [1.28, 6.84, 8.99], [4.35, 10.58, 9.09], [1.0, 11.73, 9.29], [5.62, 5.69, 9.36], [2.37, 4.5, 9.23], [5.29, 0.76, 9.51], [1.98, 2.08, 10.16], [3.32, 7.62, 10.19], [0.04, 8.73, 10.27], [4.5, 3.04, 10.39], [0.33, 3.8, 10.61], [2.43, 10.03, 10.57], [5.72, 11.18, 11.16], [3.63, 5.3, 11.24], [1.14, 6.08, 11.45], [3.36, 0.38, 11.52], [6.64, 1.46, 11.56], [5.29, 7.03, 11.63], [2.01, 8.34, 12.25], [5.68, 4.59, 12.52], [2.31, 3.43, 12.53], [4.37, 9.5, 12.57], [1.0, 10.66, 12.58], [4.67, 2.27, 12.85], [1.37, 0.94, 13.5], [0.03, 7.55, 13.55], [3.32, 6.46, 13.58], [5.54, 0.0, 13.7], [3.04, 11.38, 13.88], [0.95, 5.13, 13.93], [4.27, 3.98, 14.51], [6.37, 9.88, 14.55], [2.2, 9.12, 14.75], [6.66, 2.67, 14.88], [3.37, 1.55, 14.9], [4.72, 8.17, 14.96], [1.34, 6.84, 15.59], [4.35, 10.6, 15.87], [1.06, 11.78, 15.85], [5.65, 5.67, 15.88], [2.34, 4.52, 15.94], [5.38, 0.77, 16.17], [1.94, 2.1, 16.84], [3.3, 7.67, 16.94], [0.01, 8.71, 16.91], [4.48, 3.06, 17.01], [0.27, 3.84, 17.26], [2.36, 10.07, 17.27], [5.9, 11.15, 17.81], [3.66, 5.35, 17.94], [1.09, 6.12, 18.11], [3.49, 0.28, 17.94], [6.62, 1.45, 18.25], [5.37, 6.98, 18.3], [1.86, 8.45, 18.9], [5.63, 4.47, 19.33], [2.25, 3.5, 19.08], [4.32, 9.46, 19.03], [1.16, 10.95, 19.44], [4.44, 2.08, 19.35], [1.72, 0.37, 31.85], [1.72, 10.49, 30.21], [0.06, 0.38, 29.78], [0.05, 10.5, 28.14], [2.2, 0.18, 24.56], [1.78, 10.18, 23.34], [0.15, 0.08, 22.79], [6.59, 9.95, 21.57], [1.72, 8.47, 31.85], [1.72, 6.44, 30.21], [0.06, 8.47, 29.78], [0.05, 6.45, 28.14], [1.1, 8.16, 24.78], [1.2, 5.98, 23.43], [2.41, 9.16, 21.08], [1.15, 5.53, 20.76], [1.72, 4.42, 31.85], [1.72, 2.4, 30.21], [0.06, 4.43, 29.78], [0.05, 2.4, 28.14], [2.29, 4.1, 24.77], [1.97, 2.22, 23.07], [-0.97, 5.04, 22.13], [0.76, 1.67, 20.74], [5.06, 0.37, 31.85], [5.06, 10.49, 30.21], [3.39, 0.38, 29.78], [3.39, 10.5, 28.14], [5.53, 0.58, 24.94], [4.21, 10.69, 24.04], [4.17, 0.79, 22.76], [3.55, 11.56, 20.64], [5.06, 8.47, 31.85], [5.06, 6.44, 30.21], [3.39, 8.47, 29.78], [3.39, 6.45, 28.14], [4.79, 8.61, 25.33], [5.73, 7.21, 23.42], [3.34, 8.31, 23.3], [4.29, 7.28, 21.15], [5.06, 4.42, 31.85], [5.06, 2.4, 30.21], [3.39, 4.43, 29.78], [3.39, 2.4, 28.14], [5.8, 4.62, 24.66], [6.03, 2.49, 23.16], [3.7, 5.93, 23.82], [3.96, 3.27, 21.52]], "largest_force_eV_per_A": 0.037}, "notes_on_the_results": {"warnings": ["The joined cell has rearranged, moving an atom of Cu in CuTe by 3.2 Å, and another search could end elsewhere.", "The crystals have begun to react or mix, and the values include that. These atoms have lost at least half of their shortest bonds to their own crystal, and are bonded to the other: 2 Te of CuTe (from Cu to Ti).", "In the joined cell, through much of the slab of CuTe, some distances between neighbours have changed by about 0.7 Å beyond any strain, so it may no longer have the structure that is named."]}, "run_times": ["structure search with the learned potential PET-MAD and D3 (120 atoms): 314 s on 16 vCPUs (AMD EPYC).", "r²SCAN+rVV10 relaxation of a slab in our DFT code, 7 runs (48 to 120 atoms): 87 to 2,025 s each on 16 vCPUs (AMD EPYC, Intel Xeon).", "r²SCAN+rVV10 single point of a slab in our DFT code, 7 runs (48 to 120 atoms): 79 to 416 s each on 16 vCPUs (AMD EPYC, Intel Xeon)."]}